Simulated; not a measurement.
{"formula": "BaSeF", "space_group": "C2/m", "property": "refractive index and optical absorption", "method": {"name": "r²SCAN+rVV10 by independent particles, moved to HSE06's gap, without excitons, local fields, phonons or spin–orbit coupling", "program": "dft", "known_error": "In our tests on 54 crystals with direct gaps over 1.2 eV, it missed the refractive index measured below the gap by 3% on average, while Abbe numbers were about a quarter too high, and absorption near the edge was often only half the measured."}, "notes": ["Local fields, which are strong in a molecule or a molecular ion, would lower the index most along its bonds, and can halve the birefringence.", "The onsets share the error of HSE06's gap. In our tests on 150 semiconductors to which it gave 1 to 4 eV, HSE06 missed the measured gap by 0.3 eV on average, and was up to about 1 eV too narrow in ionic ones.", "Coordinates of k are in the reciprocal axes of the conventional cell.", "The remaining notes are on the crystal's structure and ground state.", "The gap in r²SCAN+rVV10 is typically 20 to 30% too narrow, by our tests."], "structure": {"cell": {"a": 6.274, "b": 6.371, "c": 7.452, "beta": 103.78}, "sites": [["Ba", "4i", 0.2072, 0, 0.8008], ["Se", "4i", 0.348, 0, 0.3702], ["F", "4g", 0, 0.2379, 0]], "relaxed_in": "r²SCAN+rVV10", "starting_structure": "a calculated one from the Alexandria database"}, "values": {"refractive_index_at_long_wavelengths": 2.02, "electronic_permittivity": 4.07, "refractive_index_at_589_nm": 2.08, "refractive_index_at_589_nm_by_polarisation": {"along b": 1.98, "at 25° from c": 2.02, "at 39° from a": 2.24}, "birefringence_at_long_wavelengths": 0.233, "birefringence_at_589_nm": 0.261, "abbe_number": 20, "onset_of_direct_absorption_at_1_per_μm_eV": 3.08, "onset_above_band_gap_eV": 0.14, "onset_of_direct_absorption_at_10_per_μm_eV": 3.55, "direct_absorption_at_589_nm_per_μm": 0, "efficiency_of_an_ideal_solar_cell_0.5_μm_thick_by_direct_absorption_percent": 3.6}, "ground_state": {"method": "r²SCAN+rVV10", "program": "dft", "energy_above_hull_meV_per_atom": 0, "magnetic_order": "none"}, "notes_on_the_results": {"notes": ["Every transition is moved up by 0.79 eV, which makes the least direct gap 2.98 eV, as in HSE06. The band gap in HSE06 is 2.94 eV, and without phonons nothing is absorbed between the two.", "The transition across r²SCAN+rVV10's least direct gap, at a point near k = (0.63, 0, −0.37), is weak: its Kane energy 2|p|²/m is 0.03 eV, as a mean over polarisations. The first transition at that point whose mean Kane energy is 1 eV or more lies 2.89 eV higher.", "Some polarisation reaches 1 per μm at 3.01 eV, and at 3.46 eV all of them do, a spread of 0.45 eV. The first polarisation lies along b and the last nearly perpendicular to the ab plane, 90° apart.", "Up to 10 eV, the mean ε₂, smoothed by 0.1 eV, has peaks of 0.85 at 3.6 eV, 4.8 at 5.7 eV, 16 at 6.5 eV and 5.8 at 7.4 eV.", "Sunlight (AM1.5G) offers 2.2 mA/cm² above the band gap of 2.94 eV, of which a film 500 nm thick on a mirror, with no reflection at its front, absorbs 1.5. With only the radiative loss of a perfect absorber with that gap, a film's efficiency would be 3.6%.", "The remaining notes are on the crystal's structure and ground state.", "The crystal's relaxation began in space group P-1 with 6 atoms in the primitive cell, and ended within 0.03 Å of the higher symmetry of space group C2/m."]}, "run_times": {"this_property": ["HSE06 single point with band energies (6 atoms, 75 k-points, bands at 10 k-points): 14 s on 16 vCPUs (AMD EPYC).", "r²SCAN+rVV10 single point with independent-particle optics (6 atoms, 120 k-points, 60-point k-mesh for the optics, 71 bands, k·p interpolation between the k-points): 29 s on 4 vCPUs (Intel Xeon).", "r²SCAN+rVV10 single point with independent-particle optics (6 atoms, 120 k-points, 1 k-point for the optics, 21 empty bands): 20 s on 4 vCPUs (AMD EPYC).", "Together these used 7.0 vCPU-minutes."]}}